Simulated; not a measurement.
{"formula": "SiC", "space_group": "P3m1", "property": "point defect", "of": {"defect": "C on Si's site", "site": ["Si", "1c", "2/3", "1/3", 0.9001]}, "method": {"name": "HSE06 supercell at one k-point, with the atoms held where r²SCAN left them after a search in PBEsol, and corrected for its size", "program": "VASP 6.6.1, with our DFT code for the band gap and the permittivities, and pydefect 0.10.1 for the correction", "known_error": "This sort of defect wasn't checked systematically, but donors' levels deeper than 0.1 eV were 0.3 eV from measured ones on average, and anion vacancies' 0.5 eV."}, "notes": ["VASP then ran HSE06 on one of the defect's structures and on the perfect cell, with the atoms held. Those are the states that were stable in r²SCAN or might become so, and the hybrid hasn't tested any other charge. The valence-band top is the perfect cell's highest level, moved by r²SCAN's step from its k-point to the true top, and the gap of 2.9 eV is HSE06's by our DFT code.", "An electron that might trap itself beside it wasn't sought. Only the nearest neighbours are listed, so longer bonds may be left out.", "The remaining notes are on the crystal's structure and ground state.", "The gap in r²SCAN is typically 20 to 30% too narrow, by our tests."], "caution": "Some of these results are doubtful; see the notes after them.", "values": {"host_band_gap_eV": 2.9, "stable_charges": [0], "transition_levels": []}, "structure": {"cell": {"a": 3.078, "c": 25.182}, "sites": [["Si", "1a", 0, 0, 0], ["Si", "1a", 0, 0, 0.2001], ["Si", "1a", 0, 0, 0.4001], ["Si", "1a", 0, 0, 0.6002], ["Si", "1b", "1/3", "2/3", 0.1001], ["Si", "1b", "1/3", "2/3", 0.5002], ["Si", "1b", "1/3", "2/3", 0.8001], ["Si", "1c", "2/3", "1/3", 0.3001], ["Si", "1c", "2/3", "1/3", 0.7], ["Si", "1c", "2/3", "1/3", 0.9001], ["C", "1a", 0, 0, 0.075], ["C", "1a", 0, 0, 0.275], ["C", "1a", 0, 0, 0.4751], ["C", "1a", 0, 0, 0.6752], ["C", "1b", "1/3", "2/3", 0.1753], ["C", "1b", "1/3", "2/3", 0.5754], ["C", "1b", "1/3", "2/3", 0.8753], ["C", "1c", "2/3", "1/3", 0.3753], ["C", "1c", "2/3", "1/3", 0.775], ["C", "1c", "2/3", "1/3", 0.9751]], "relaxed_in": "r²SCAN", "starting_structure": "a measured one from the Crystallography Open Database"}, "ground_state": {"method": "r²SCAN", "program": "our DFT code", "energy_above_hull_meV_per_atom": 0, "magnetic_order": "none"}, "notes_on_the_results": {"notes": ["Charges from +2 to −2 were calculated, in a supercell of 180 atoms whose images lie 9.2 Å apart. There, at one mean-value k-point, away from Γ, VASP relaxed 17 defect structures with PBEsol, and then, with r²SCAN, the best at each charge that the defect held. A relaxation stops, often at its first step in the second functional, once it is predicted to gain under 4 meV more in the first or 8 meV in the second, and that gain is counted. One that runs out of steps may have up to 50 meV left. The size correction (after Kumagai and Oba) uses a static permittivity of 9.8 to 10.3 by axis. Of three sites it is on the one that is lowest at a charge of 0, by 0.02 and 0.04 eV in PBEsol. Its other charges were started only there, and on another site its levels may differ. Of the ten sites that Si has, only three were calculated.", "The defect is neutral at every Fermi level, with no level found in the gap. No positive state was found to be stable in the gap. No negative state was found to be stable in the gap.", "Counting from the valence-band top, the study from r²SCAN's energies, in the same gap, has no level in the gap.", "At a charge of 0, it has 4 C at 1.68 Å, where Si had 4 C at 1.88 Å.", "HSE06 often makes so wide a gap too narrow, by a few tenths of an eV or, in the widest, by over 2 eV, so levels may lie further from one edge or both than is given, and one just inside the true gap may be missed.", "The remaining notes are on the crystal's structure and ground state.", "Another structure of this formula is level with the crystal within the error of its estimate. The estimate rests on a stored DFT result in VASP's r²SCAN, shifted by a fit to the scale of our DFT code's r²SCAN. Only the shift depends on a structure that a learned potential relaxed."]}, "run_times": {"this_property": ["Our DFT code, r²SCAN single point (20 atoms, 64 k-points): 9 s on 4 vCPUs (AMD EPYC 7R13).", "Our DFT code, HSE06 single point (20 atoms, 64 k-points): 28 s on 16 vCPUs (AMD EPYC).", "Our DFT code, r²SCAN single point with band energies (20 atoms, 144 k-points, bands at 4 k-points): 10 s on 4 vCPUs (Intel Xeon 6975P-C).", "Our DFT code, r²SCAN DFPT Γ-point phonons, permittivity and Born charges with their ground state (20 atoms, 64 k-points, further k-points of its own for the field's response): 5 s on one H100 GPU.", "pydefect, finite-size charge corrections, 14 runs: 3 to 8 s each on 4 vCPUs, summing to 62 s.", "Its runs, timed or not, include those on the perfect crystal, and the semilocal search for the defect's structures."]}}